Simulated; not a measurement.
{"formula": "CrGeWO6", "space_group": "P4_2nm", "property": "lattice thermal conductivity", "of": {"temperature_K": 600}, "method": {"name": "the phonons' Boltzmann equation with three-phonon, four-phonon and isotope scattering but none by spins, and wave-like tunnelling between branches, on forces from r²SCAN+U", "program": "The DFT code, phono3py 4.13 and FourPhonon 1.3, with our own scripts for the force constants", "known_error": "In our test of r²SCAN near 300 K on 44 crystals that are bonded in three dimensions, it lay typically 13% above single crystals' measured values and 50% above polycrystals', and one in ten was off by a factor of 2. None of those was a metal or a magnet, or held hydrogen."}, "notes": ["Cr and W are ordered here on sites with like surroundings, over which a real sample may mix them at random. The conductivity is the ordered model's. Scattering by disorder is left out, so the disordered alloy's may be several times lower, above all where it mixes unlike masses.", "The conductivity is a mean over directions, for the perfect lattice as it is at 0 K, whether or not that survives to this temperature.", "The force constants were fitted to the forces in 78 randomly displaced supercells, with Born charges found by perturbation theory with PBEsol+U, on the crystal as relaxed in that, with a U of 2.8 eV on Cr and 6.2 eV on W.", "The forces are those of the antiferromagnetic state that was calculated, at 0 K. Heat that the spins carry is left out, and so is their scattering of phonons. That scattering would lower the lattice's part, above all where the spins are disordered. In our test at 300 K, MnF₂, MnO and MnTe, and NiO and Fe₂O₃ with a U, came out at 0.7 to 1.4 times their measured conductivities, but Cr₂O₃ at 3.4 times.", "The strongest bonds set the cubic forces' share, which says little of a loosely held atom.", "The carriers' medians are weighted by the heat that each mode carries, and that of the free path needn't be the product of the other two. These medians follow whichever modes still carry the heat, so more scattering can raise them.", "Branches are counted from the lowest at each wavevector.", "The phonons' mesh has 405 wavevectors, and a listed mode's share of the heat is that of all its equivalent wavevectors together. The modes nearest Γ also stand for the longer waves that the mesh misses, so their shares, and those of the lowest frequencies, depend on the mesh.", "Tunnelling between branches is in the conductivity, and is left out of the shares of the heat and of the medians.", "The heat capacity and the diffusivity too are the vibrations' alone.", "Wavevectors q are in the reciprocal axes of the conventional cell.", "The values leave out spin–orbit coupling.", "The remaining notes are on the crystal's structure and ground state.", "The gap in r²SCAN+U may be too narrow, but a U on Mo or W can also open a gap in a crystal that is really a metal.", "The magnetic orders were compared without spin–orbit coupling, which is strong on W, and can change which is lowest.", "r²SCAN+U can choose the wrong magnetic order, or give one to a crystal that really has none."], "structure": {"cell": {"a": 4.509, "c": 9.015}, "sites": [["Cr", "2a", 0, 0, 0], ["Ge", "2a", 0, 0, 0.3355], ["W", "2a", 0, 0, 0.6686], ["O", "4c", 0.1912, 0.1912, 0.4971], ["O", "4c", 0.1955, 0.1955, 0.1752], ["O", "4c", 0.204, 0.204, 0.8361]], "relaxed_in": "r²SCAN+U (U = 1 eV on Cr and 3 eV on W)", "starting_structure": "a calculated one from the Alexandria database"}, "values": {"conductivity_W_per_m_K": 11, "conductivity_by_axis_W_per_m_K": {"a": 11, "b": 11, "c": 11}, "isotopically_pure_conductivity_W_per_m_K": 11, "conductivity_in_100_nm_grains_W_per_m_K": 6.7, "conductivity_by_axis_within_one_100_nm_grain_W_per_m_K": {"a": 6.9, "b": 6.9, "c": 6.3}, "frequency_below_which_heat_is_carried_in_100_nm_grains_cm-1": {"50%": 102, "90%": 299}, "percent_of_heat_by_the_lowest_three_branches_in_100_nm_grains": 61, "lattice_thermal_diffusivity_mm2_per_s": 3.0, "isochoric_heat_capacity_MJ_per_m3_K": 3.68, "heat_carriers": {"median_free_path_nm": 60, "median_speed_km_per_s": 3.7, "median_lifetime_ps": 14, "percent_of_heat_capacity_that_carries_half_the_heat": 0.6}, "frequency_below_which_heat_is_carried_cm-1": {"50%": 80, "90%": 230}, "percent_of_heat_by_frequency_cm-1": {"0 to 50": 23, "50 to 100": 43, "100 to 150": 20, "150 to 200": 3, "200 to 250": 3, "250 to 300": 3, "300 to 350": 2, "over 350": 4}, "percent_of_heat_by_branch": {"1": 35, "2": 18, "3": 21, "4": 5, "5": 6, "6": 1, "7 to 54": 12}, "modes_that_carry_the_most_heat": [{"branch": 3, "at": "q = (1/9, 0, 0)", "equivalent_wavevectors": 4, "frequency_cm-1": 56, "speed_km_per_s": 6.6, "lifetime_ps": 31, "percent_of_heat": 5.6}, {"branch": 3, "at": "q = (1/9, 0, 1/5)", "equivalent_wavevectors": 8, "frequency_cm-1": 83, "speed_km_per_s": 7.2, "lifetime_ps": 14, "percent_of_heat": 5.0}, {"branch": 1, "at": "q = (1/9, 0, 1/5)", "equivalent_wavevectors": 8, "frequency_cm-1": 42, "speed_km_per_s": 3.7, "lifetime_ps": 50, "percent_of_heat": 4.7}, {"branch": 1, "at": "q = (1/9, 0, 0)", "equivalent_wavevectors": 4, "frequency_cm-1": 36, "speed_km_per_s": 4.3, "lifetime_ps": 57, "percent_of_heat": 4.3}, {"branch": 3, "at": "q = (0, 0, 1/5)", "equivalent_wavevectors": 2, "frequency_cm-1": 59, "speed_km_per_s": 7.8, "lifetime_ps": 38, "percent_of_heat": 4.2}, {"branch": 1, "at": "q = (1/9, 1/9, 1/5)", "equivalent_wavevectors": 8, "frequency_cm-1": 47, "speed_km_per_s": 3.5, "lifetime_ps": 40, "percent_of_heat": 3.0}, {"branch": 1, "at": "q = (1/9, 1/9, 0)", "equivalent_wavevectors": 4, "frequency_cm-1": 35, "speed_km_per_s": 3.0, "lifetime_ps": 94, "percent_of_heat": 2.9}, {"branch": 1, "at": "q = (2/9, 1/9, 1/5)", "equivalent_wavevectors": 16, "frequency_cm-1": 70, "speed_km_per_s": 3.8, "lifetime_ps": 17, "percent_of_heat": 2.5}], "heat_capacity_weighted_anharmonic_linewidth_percent_of_frequency": 2.0, "cubic_forces_at_classical_thermal_displacements_percent_of_harmonic": 18, "four_phonon_percent_of_heat_carrying_phonons_scattering": 5, "tunnelling_percent_of_conductivity": 6}, "ground_state": {"method": "r²SCAN+U", "program": "dft", "energy_above_hull_meV_per_atom": 0, "magnetic_order": "antiferromagnetic"}, "notes_on_the_results": {"notes": ["The conductivity would be 5% higher without four-phonon scattering, and unchanged in the relaxation-time approximation.", "Our own correction for the longest sound waves, which phono3py's mesh samples poorly, gives 16% of the conductivity.", "The grains' walls are taken to scatter every phonon. The conductivity in grains includes 0.62 W/(m K) of tunnelling, which was calculated again with the walls' scattering added to the modes' widths. The values by axis within one grain include tunnelling.", "Tunnelling isn't calculated again for the mean values without four-phonon scattering and with one isotope of each element, but is held at 0.62 W/(m K).", "By the fitted force constants, the lowest optical mode at Γ is 111 cm⁻¹, moving the atoms mostly perpendicular to c, with 76% of its kinetic energy on W and 19% on Ge; and the lowest mode of the waves that double the cell, at Z, is 75 cm⁻¹, moving the atoms mostly perpendicular to c, with 54% of its kinetic energy on W, 18% on Ge and 18% on O. A mode can be low because its atoms are heavy, so these shares needn't show which atom is held most loosely.", "A separate calculation of its harmonic spectrum, by frozen waves, found no imaginary mode at its own wavevectors."]}, "run_times": {"this_property": ["Drawing of randomly displaced supercells: 2 s on 4 vCPUs (AMD EPYC).", "r²SCAN+U single point, 82 runs (spin-polarised): from 13 s (54 atoms, 2×2×2 k-mesh) to 62 s (90 atoms, 2×2×2 k-mesh) on 16 vCPUs (AMD EPYC), summing to 43 min.", "PBEsol+U single point, 5 runs (18 atoms, spin-polarised): from 9 s (32 k-points, light settings) to 38 s (192 k-points) on 4 vCPUs (AMD EPYC), summing to 98 s.", "PBEsol+U search for the lowest filling of the orbitals, 2 runs (18 atoms, spin-polarised, light settings): 7 s (16 k-points) and 80 s (18 k-points) on 4 vCPUs (AMD EPYC).", "PBEsol+U relaxation (18 atoms, 75 k-points, spin-polarised, 6 steps): 17 s on 16 vCPUs (AMD EPYC).", "PBEsol+U single point with band energies, 2 runs (18 atoms, 192 k-points, spin-polarised): 20 s (bands at 24 k-points) and 28 s (bands at 86 k-points) on 16 vCPUs (AMD EPYC).", "PBEsol+U single point with band energies, 4 runs (18 atoms, 192 k-points, bands at 8 k-points, spin-polarised): 26 to 37 s each on 4 vCPUs (AMD EPYC), summing to 2.1 min.", "PBEsol+U DFPT permittivity and Born charges with their ground state (18 atoms, 72 k-points, further k-points of its own for the field's response, spin-polarised): 37 s on 16 vCPUs (AMD EPYC).", "phono3py and FourPhonon, phonon Boltzmann transport with three-phonon scattering and randomly sampled four-phonon processes, after a fit of force constants to given forces (18 atoms, 405 three-phonon q-points): 5.5 min on 16 vCPUs (AMD EPYC).", "Together these used 14 vCPU-hours."]}}